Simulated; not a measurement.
{"material": "amorphous SiO₂/largely crystalline HfO₂ with an oxide layer of 75% Gd and 25% Ba", "family": "dipole layers between amorphous silica and largely crystalline hafnia", "design": {"dopant": "Ba", "codopant": "Gd", "share": 75}, "added_cations_1e14_per_cm2": {"Ba": 1.81, "Gd": 5.44}, "method": "Learned potentials made this structure. NEP89 quenched the two films, and PET-MAD relaxed them, and then, with every mass set to 25 u, melted the middle of the stack at 5000 K, held it at 3200 K for 4.5 ps, cooled it to 1400 K in 9 ps and then to 100 K, and relaxed it. r²SCAN in VASP at 420 eV (PAW, Γ point, dipole correction) then relaxed it for up to 12 steps, towards 0.12 eV/Å. Atoms tagged 0 stayed where the potentials put them, and those tagged 2 moved as one body. A threshold shift is the vacuum step of a blank, which is the same stack with a layer of HfO₂, less this stack's. The learned potential is poor for open 4f shells, so it melted Y in place of Gd, and only the DFT relaxation tells the two apart. There Gd is trivalent, with its 4f electrons held in the core, so their levels are left out of the gap. Our DFT code has no PAW file of Eu, Gd or Yb with 4f in the core, so VASP calculated these cells. The undoped ones are our DFT code's.", "check_against_measurements": "This method missed its check: for six elements, differences between mean shifts were 0.32 V off, where 0.25 was allowed and predicting no change gives 0.44. That supports a large change's direction, and not its size. The other quantities are unchecked. No measured shift was compared for Ba. Measured with Gd alone, in other stacks: about −0.35 V from a cap of unknown dose, though +0.11 V without the gate's silicon overlayer (Caraveo-Frescas et al., Applied Physics Letters, 2012).", "limits": "There is no silicon channel, gate metal or fixed charge, and the layer was put at the interface by hand. The potentials have no explicit long-range electrostatics. PET-MAD's energies favour large dipoles more than r²SCAN's do, so it probably exaggerates differences between layers. The slab's free faces can set its gap. The melt's height is fixed by an assumed volume for each oxide, which the added thickness mostly repeats.", "note": "This is one small glass. Its step scatters from glass to glass by 0.6 to 1.2 V, depending on the layer, so only the mean of many is a prediction. A state's shares are of its weight inside VASP's PAW spheres, and another division would give other shares.", "zero_of_the_shifts": "The blank only adds HfO₂ to HfO₂, which should shift nothing, yet its vacuum step lies 0.26 ± 0.05 V from that of the stack with no layer, for an unknown cause. So the zero of these shifts is unsure by about that much, and those from the blank were mostly more negative than the measured ones.", "threshold_shift_of_all_cells_V": {"mean": -0.857, "standard_error": 0.074, "cells": 128, "mean_from_the_stack_with_no_layer": -0.592}, "r2SCAN": {"vacuum_step_hafnia_less_silica_eV": -0.701, "slab_gap_eV": 3.958, "highest_filled_state_shares": {"Si": 0.0, "O": 0.91, "Hf": 0.02, "Gd": 0.05, "Ba": 0.02}, "lowest_empty_state_shares": {"Si": 0.05, "O": 0.21, "Hf": 0.04, "Gd": 0.7, "Ba": 0.01}, "threshold_shift_V": -0.839, "largest_force_left_eV_per_angstrom": 0.082, "dopants": {"Ba": {"effective_coordination_number": 5.46, "oxygen_bond_angstrom": 2.748, "share_of_its_oxygens_on_Si": 0.67, "share_of_its_oxygens_on_Hf": 0.42}, "Gd": {"effective_coordination_number": 5.33, "oxygen_bond_angstrom": 2.285, "share_of_its_oxygens_on_Si": 0.58, "share_of_its_oxygens_on_Hf": 0.5}}, "Si_O_Si_bridges": 39, "oxygens_on_one_Si": 18, "O_O_bonds": 0}, "structure_from_the_learned_potentials": {"cell_angstrom": [10.5, 10.5, 30.0], "elements": "Si O Si O O O O Si Si Si O Si Si O O O O O Si O O O Si Si O O Si O O Si Si O Si O O O O O Si O O Si O O O O O Si Si O O O O Si Si O O O O O O Si Si O O O O Si O Si O O O Hf Hf O Hf Hf O Hf Hf O O O O O O O O O Hf Hf Hf O O O O O O O Hf Hf Hf Hf O O O O Hf O O O Hf O O Hf O O O O O Hf O O O O O Hf O O O O Hf O Hf Hf Hf Hf O O O O O Hf Gd O O Gd O O O O O Ba Gd O O Gd O Ba Gd O Gd", "tags": "1111100100001101100111010101011000010011100001010010110000011100101110112221112112112111112221111212111212121111121222121121221211121111121112211111111111111111111", "positions_angstrom": [[6.551, 6.131, 9.961], [5.292, 0.336, 16.26], [2.937, 4.223, 12.215], [3.899, 1.143, 12.167], [7.388, 0.438, 10.207], [4.228, 0.771, 6.21], [3.615, 0.023, 8.565], [10.478, 4.958, 9.614], [8.544, 1.323, 6.326], [1.654, 8.799, 6.83], [7.317, 7.693, 6.307], [6.32, 3.353, 6.362], [6.903, 3.116, 14.351], [9.13, 4.11, 9.59], [10.498, 6.438, 8.751], [6.701, 4.482, 10.206], [7.333, 4.415, 13.429], [3.289, 8.769, 6.661], [4.272, 9.977, 7.18], [7.265, 7.079, 11.039], [4.395, 8.415, 16.307], [7.04, 8.812, 16.786], [1.027, 1.058, 6.041], [5.837, 3.234, 9.418], [3.034, 5.487, 8.227], [5.782, 2.17, 10.626], [7.544, 6.204, 6.95], [8.354, 2.724, 15.09], [8.376, 9.32, 8.19], [2.283, 1.287, 11.808], [5.13, 2.216, 12.118], [3.107, 3.1, 7.336], [0.102, 6.146, 7.172], [7.594, 2.522, 5.777], [7.888, 10.376, 5.91], [6.298, 2.021, 13.221], [9.104, 5.886, 6.643], [1.35, 9.315, 8.372], [0.431, 7.757, 15.846], [9.692, 10.497, 10.263], [0.1, 5.252, 11.196], [2.081, 4.222, 7.871], [1.308, 1.248, 7.647], [0.946, 4.78, 6.864], [2.177, 1.953, 5.263], [8.935, 1.646, 12.218], [8.712, 1.345, 7.97], [7.791, 7.856, 12.419], [7.343, 9.203, 6.91], [6.665, 4.953, 6.37], [0.56, 8.985, 16.866], [1.139, 9.95, 5.783], [6.847, 7.409, 13.636], [3.788, 5.366, 9.648], [8.544, 0.18, 9.094], [5.803, 9.532, 7.302], [6.145, 2.661, 7.841], [0.892, 7.412, 6.522], [7.179, 6.339, 8.529], [1.418, 0.555, 12.946], [1.237, 3.954, 9.222], [8.511, 0.286, 11.417], [2.012, 0.276, 8.758], [4.918, 3.121, 5.525], [2.89, 5.373, 11.022], [10.025, 1.533, 5.681], [1.928, 0.824, 10.284], [5.526, 9.382, 16.936], [4.364, 3.868, 9.489], [3.613, 2.255, 6.036], [4.957, 6.452, 9.886], [8.064, 9.487, 12.283], [1.964, 9.53, 22.888], [8.97, 7.858, 24.018], [0.231, 5.422, 22.41], [0.147, 6.146, 20.456], [8.96, 2.498, 21.806], [9.062, 2.28, 17.053], [8.979, 4.432, 22.915], [3.64, 5.319, 18.636], [5.472, 7.708, 20.222], [7.221, 6.613, 24.146], [7.759, 3.524, 17.911], [7.156, 0.946, 21.629], [5.468, 1.466, 23.592], [5.266, 4.18, 18.522], [5.576, 1.504, 19.731], [7.194, 8.821, 20.444], [7.659, 0.899, 17.69], [5.347, 9.635, 18.63], [3.711, 0.131, 23.425], [7.212, 0.13, 23.437], [5.467, 7.867, 24.012], [9.066, 9.5, 18.901], [3.754, 3.501, 21.357], [2.017, 9.727, 19.211], [1.933, 1.696, 19.857], [3.722, 9.053, 24.728], [8.963, 1.44, 19.995], [8.971, 1.462, 23.608], [0.237, 0.181, 19.711], [1.771, 2.637, 17.984], [3.716, 0.318, 19.596], [3.731, 5.425, 22.408], [3.725, 6.205, 20.517], [1.97, 1.466, 23.59], [7.176, 6.166, 20.398], [1.959, 6.96, 22.211], [7.01, 5.366, 18.279], [3.742, 0.966, 21.567], [8.972, 6.476, 18.531], [3.853, 8.86, 20.598], [1.973, 2.558, 21.796], [5.481, 4.439, 22.905], [5.292, 6.714, 18.49], [0.21, 0.128, 23.435], [5.461, 6.959, 22.206], [3.72, 6.611, 24.149], [7.05, 5.82, 16.388], [0.216, 9.048, 24.737], [9.375, 0.491, 15.705], [8.901, 9.478, 16.838], [7.21, 9.051, 24.737], [2.038, 6.837, 18.598], [1.98, 4.436, 22.907], [0.221, 6.608, 24.155], [7.236, 3.499, 21.353], [7.236, 5.423, 22.408], [2.894, 4.442, 16.899], [5.766, 3.342, 15.447], [0.194, 3.479, 21.405], [5.469, 9.531, 22.876], [7.305, 0.268, 19.646], [0.178, 8.737, 20.626], [0.392, 5.59, 18.484], [8.95, 7.65, 20.219], [5.494, 2.504, 21.766], [1.966, 7.862, 24.017], [0.003, 3.853, 17.44], [9.23, 7.191, 12.726], [0.299, 0.925, 21.625], [8.973, 6.955, 22.21], [8.964, 9.526, 22.891], [2.042, 7.906, 20.309], [0.753, 6.519, 12.789], [0.195, 1.286, 17.956], [1.409, 7.739, 14.559], [10.26, 1.479, 14.09], [2.494, 5.072, 13.519], [10.181, 4.913, 13.886], [0.456, 6.244, 16.485], [1.913, 4.26, 19.234], [3.45, 1.508, 17.818], [4.877, 6.252, 15.07], [1.298, 4.458, 15.369], [1.985, 2.923, 11.956], [9.331, 7.955, 15.466], [8.773, 3.985, 11.723], [1.14, 2.33, 15.569], [2.765, 10.294, 15.563], [8.375, 6.089, 14.723], [4.46, 3.694, 12.388], [5.653, 2.242, 17.366]]}, "structure_after_r2SCAN": {"cell_angstrom": [10.5, 10.5, 30.0], "elements": "Si O Si O O O O Si Si Si O Si Si O O O O O Si O O O Si Si O O Si O O Si Si O Si O O O O O Si O O Si O O O O O Si Si O O O O Si Si O O O O O O Si Si O O O O Si O Si O O O Hf Hf O Hf Hf O Hf Hf O O O O O O O O O Hf Hf Hf O O O O O O O Hf Hf Hf Hf O O O O Hf O O O Hf O O Hf O O O O O Hf O O O O O Hf O O O O Hf O Hf Hf Hf Hf O O O O O Hf Gd O O Gd O O O O O Ba Gd O O Gd O Ba Gd O Gd", "tags": "1111100100001101100111010101011000010011100001010010110000011100101110112221112112112111112221111212111212121111121222121121221211121111121112211111111111111111111", "positions_angstrom": [[6.533, 6.108, 9.952], [5.116, 0.1, 16.15], [2.891, 4.153, 12.202], [3.848, 1.055, 12.101], [7.349, 0.384, 10.185], [4.228, 0.771, 6.21], [3.615, 0.023, 8.565], [10.458, 4.945, 9.601], [8.544, 1.323, 6.326], [1.654, 8.799, 6.83], [7.317, 7.693, 6.307], [6.32, 3.353, 6.362], [6.787, 2.978, 14.33], [9.11, 4.1, 9.588], [10.498, 6.438, 8.751], [6.671, 4.464, 10.186], [7.213, 4.289, 13.428], [3.289, 8.769, 6.661], [4.272, 9.977, 7.18], [7.209, 7.058, 11.042], [4.214, 8.189, 16.25], [6.867, 8.588, 16.752], [1.027, 1.058, 6.041], [5.824, 3.217, 9.417], [3.034, 5.487, 8.227], [5.757, 2.131, 10.602], [7.544, 6.204, 6.95], [8.221, 2.583, 15.096], [8.376, 9.32, 8.19], [2.232, 1.22, 11.804], [5.08, 2.126, 12.082], [3.107, 3.1, 7.336], [0.102, 6.146, 7.172], [7.594, 2.522, 5.777], [7.888, 10.376, 5.91], [6.222, 1.872, 13.197], [9.104, 5.886, 6.643], [1.35, 9.315, 8.372], [0.246, 7.604, 15.902], [9.661, 10.464, 10.282], [0.121, 5.24, 11.169], [2.081, 4.222, 7.871], [1.308, 1.248, 7.647], [0.946, 4.78, 6.864], [2.177, 1.953, 5.263], [8.854, 1.588, 12.206], [8.712, 1.345, 7.97], [7.735, 7.784, 12.442], [7.343, 9.203, 6.91], [6.665, 4.953, 6.37], [0.32, 8.781, 16.983], [1.139, 9.95, 5.783], [6.786, 7.308, 13.644], [3.778, 5.34, 9.652], [8.544, 0.18, 9.094], [5.803, 9.532, 7.302], [6.145, 2.661, 7.841], [0.892, 7.412, 6.522], [7.179, 6.339, 8.529], [1.374, 0.446, 12.919], [1.226, 3.943, 9.207], [8.445, 0.221, 11.415], [2.012, 0.276, 8.758], [4.918, 3.121, 5.525], [2.884, 5.318, 11.026], [10.025, 1.533, 5.681], [1.876, 0.795, 10.276], [5.35, 9.16, 16.867], [4.345, 3.841, 9.475], [3.613, 2.255, 6.036], [4.94, 6.432, 9.864], [8.019, 9.421, 12.291], [1.751, 9.231, 22.797], [8.757, 7.559, 23.927], [0.018, 5.123, 22.319], [-0.08, 5.839, 20.386], [8.75, 2.211, 21.737], [8.871, 2.079, 17.053], [8.766, 4.133, 22.824], [3.464, 5.092, 18.555], [5.269, 7.427, 20.18], [7.008, 6.314, 24.055], [7.566, 3.3, 17.893], [6.956, 0.658, 21.554], [5.255, 1.167, 23.501], [5.075, 3.95, 18.499], [5.367, 1.254, 19.694], [6.971, 8.544, 20.363], [7.483, 0.659, 17.629], [5.149, 9.449, 18.54], [3.498, -0.168, 23.334], [6.999, -0.169, 23.346], [5.254, 7.568, 23.92], [8.833, 9.271, 18.881], [3.54, 3.216, 21.292], [1.821, 9.483, 19.201], [1.727, 1.444, 19.786], [3.509, 8.754, 24.637], [8.751, 1.19, 19.922], [8.758, 1.163, 23.517], [0.031, -0.092, 19.644], [1.566, 2.374, 17.924], [3.512, 0.072, 19.531], [3.518, 5.126, 22.317], [3.518, 5.946, 20.442], [1.756, 1.167, 23.499], [6.962, 5.887, 20.324], [1.746, 6.66, 22.12], [6.811, 5.124, 18.253], [3.518, 0.685, 21.495], [8.774, 6.227, 18.486], [3.675, 8.601, 20.511], [1.764, 2.269, 21.728], [5.268, 4.14, 22.814], [5.098, 6.475, 18.426], [-0.004, -0.171, 23.344], [5.248, 6.66, 22.115], [3.507, 6.312, 24.058], [6.888, 5.59, 16.373], [0.003, 8.749, 24.646], [9.224, 0.32, 15.681], [8.691, 9.324, 16.824], [6.997, 8.752, 24.646], [1.82, 6.598, 18.546], [1.767, 4.137, 22.816], [0.008, 6.308, 24.064], [7.023, 3.209, 21.292], [7.022, 5.124, 22.317], [2.781, 4.284, 16.814], [5.62, 3.182, 15.4], [-0.014, 3.186, 21.334], [5.256, 9.232, 22.785], [7.092, 0.008, 19.589], [-0.024, 8.443, 20.532], [0.201, 5.345, 18.441], [8.743, 7.386, 20.158], [5.28, 2.22, 21.696], [1.753, 7.563, 23.926], [-0.178, 3.623, 17.38], [9.169, 7.099, 12.715], [0.087, 0.628, 21.544], [8.76, 6.656, 22.119], [8.751, 9.227, 22.8], [1.861, 7.654, 20.254], [0.722, 6.512, 12.77], [-0.013, 1.055, 17.921], [1.297, 7.629, 14.671], [10.152, 1.316, 14.085], [2.432, 4.989, 13.508], [10.071, 4.734, 13.744], [0.189, 6.042, 16.432], [1.738, 4.018, 19.127], [3.239, 1.251, 17.756], [4.762, 6.057, 15.024], [1.177, 4.286, 15.311], [1.93, 2.852, 11.966], [9.185, 7.866, 15.417], [8.795, 3.95, 11.787], [1.056, 2.134, 15.591], [2.597, 10.069, 15.55], [8.282, 5.929, 14.758], [4.407, 3.601, 12.375], [5.453, 2.011, 17.3]]}, "run_times": ["melt and quench of 2 cells with the learned potential PET-MAD, 64 runs (163 atoms): 2,073 to 5,103 s each on 4 vCPUs (AMD EPYC, Intel Xeon).", "r²SCAN relaxation in VASP, 128 runs (163 atoms): 1,079 to 4,768 s each on 16 vCPUs (AMD EPYC, Intel Xeon).", "HSE06 single point in VASP, 4 runs (163 atoms): 1,829 to 2,457 s each on 16 vCPUs (AMD EPYC, Intel Xeon)."]}